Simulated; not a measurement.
{"formula": "LiBiCu2F8", "space_group": "I422", "property": "magnetic ordering temperature, exchange couplings and magnons", "method": {"name": "r²SCAN+U (U = 3 eV on Cu) fit to collinear orders' energies, with a classical Monte Carlo", "program": "The DFT code and UppASD 6.0.2", "known_error": "Our tests had too few crystals with such spins to give its error."}, "notes": ["The couplings are from the energies of collinear orders, with the relaxed crystal held. 14 runs were made, in cells of up to 24 atoms. The k-meshes have 36 to 75 points.", "The Curie–Weiss temperature is much rougher than an ordering temperature, and can have the wrong sign where couplings compete.", "With the same couplings, quantum spins S would have mean-field and Curie–Weiss temperatures (S + 1)/S times as large as these classical ones.", "With a U the couplings and magnons may still be too strong. Classical spins order too low, which can hide that in the temperature.", "The values leave out spin–orbit coupling.", "The remaining notes are on the crystal's structure and ground state.", "In our tests on five chlorides and bromides, the gap in r²SCAN with a U was up to 1.5 eV too narrow. We have tested no fluoride, whose gap may be several eV too narrow.", "r²SCAN+U can choose the wrong magnetic order, or give one to a crystal that really has none.", "Where Cu is beyond divalent, the gap and the moments can be false: r²SCAN with a U gave both to LaCuO₃, whose films are paramagnetic metals (Wang et al., arXiv:2504.07369, 2025)."], "structure": {"cell": {"a": 5.32, "c": 10.34}, "sites": [["Li", "2a", 0, 0, 0], ["Bi", "2b", 0, 0, 0.5], ["Cu", "4d", 0, 0.5, 0.25], ["F", "16k", 0.1785, 0.3139, 0.8772]], "relaxed_in": "r²SCAN+U (U = 3 eV on Cu)", "starting_structure": "a calculated one, made by putting other elements into a structure from the Materials Project or the Crystallography Open Database and relaxing it with the learned potential PET-OMat"}, "values": {"neel_temperature_K": null}, "ground_state": {"method": "r²SCAN+U", "program": "dft", "energy_above_hull_meV_per_atom": 31, "magnetic_order": "antiferromagnetic"}, "notes_on_the_results": {"notes": ["Without a U, this fit gave KCuF₃ five times its measured temperature, so with spins on Cu none of the figures below is given as a value.", "They are fitted to E = −Σ J e·e over pairs of unit vectors, so a positive J favours parallel spins. There are 7 couplings, out to 7.4 Å, which take in those of longer bonds. The fit misses the energies by 0.00 meV per spin, where those energies span 1.1 meV per spin. The spins are Cu 1.0 μB, by the orders' net moments.", "The chief couplings in meV, each with the first atom's number of such neighbours and how their spins lie: Cu–Cu +0.04 (4 at 3.76 Å, parallel), −0.08 (2 at 5.17 Å, opposed), −0.01 (4 at 5.32 Å, parallel), −0.20 (4 at 6.39 Å, opposed), −0.03 (4 at 6.39 Å, opposed), 0.00 (8 at 7.42 Å, opposed).", "All of one atom's couplings add up to: Cu +1.17 meV. In such a sum each counts as positive where it favours this order. In the model, parallel spins lie 1.1 meV per spin above this order, with the structure held.", "In the model this order is stable against every small turn, so no spiral, canting or other order lies lower.", "In a classical Monte Carlo (UppASD) it orders at 3.5 K, against 4.5 K in mean field. The Curie–Weiss temperature is −3.7 K for these classical spins.", "Magnons, by UppASD's linear spin-wave theory without anisotropy: their band is 2.8 meV wide, and long waves travel at 1.7 km/s in the fastest direction and 0.82 in the slowest."]}, "run_times": {"this_property": ["r²SCAN+U single point, 11 runs (spin-polarised): from 18 s (12 atoms, 75 k-points) to 57 s (24 atoms, 36 k-points) on 4 vCPUs (Intel Xeon), summing to 7.5 min.", "r²SCAN+U single point, 3 runs (24 atoms, 50 k-points, spin-polarised): 24 to 26 s each on 16 vCPUs (Intel Xeon), summing to 76 s.", "UppASD, classical Heisenberg Monte Carlo temperature scan with the model's ground state and spin waves (4 spins and 52 couplings per cell, supercells of some thousands of spins): 18 s on 16 vCPUs (AMD EPYC).", "Together these used 55 vCPU-minutes."]}}